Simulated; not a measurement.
{"formula": "Ga3AlP4", "space_group": "P-43m", "property": "elastic stiffness", "method": {"name": "r²SCAN, from the stresses under strains of about 1% with the atoms relaxed, at 0 K", "program": "dft", "known_error": "In our tests of r²SCAN on semiconductors and insulators without moments, the bulk modulus was typically 6% from the measured one (167 crystals), and the shear modulus 4%, mostly too high (57)."}, "notes": ["The constants are the independent ones, in Voigt's notation.", "The first three moduli are a polycrystal's, as Hill's means of Reuss's and Voigt's bounds, and they give the sound speeds and the Debye temperature. The hydrostatic bulk modulus is a single crystal's, in the limit of zero pressure. The minimum conductivity is Cahill's estimate of what vibrations alone would carry in the same solid fully disordered, at high temperature, and isn't the crystal's.", "An elastically stable crystal can still have unstable vibrations.", "The remaining notes are on the crystal's structure and ground state.", "The gap in r²SCAN is typically 20 to 30% too narrow, by our tests."], "structure": {"cell": {"a": 5.46}, "sites": [["Ga", "3c", 0, 0.5, 0.5], ["Al", "1a", 0, 0, 0], ["P", "4e", 0.25, 0.25, 0.25]], "relaxed_in": "r²SCAN", "starting_structure": "an ordered model of a disordered alloy, made by putting other elements into a structure from the Materials Project or the Crystallography Open Database and relaxing it with the learned potential PET-OMat"}, "values": {"bulk_modulus_GPa": 88.3, "shear_modulus_GPa": 56.0, "young_modulus_GPa": 139, "poisson_ratio": 0.24, "elastically_stable": true, "elastic_constants_GPa": {"C11": 141, "C12": 62.1, "C44": 71.1}, "density_g_per_cm3": 3.67, "hydrostatic_bulk_modulus_GPa": 88.3, "bulk_modulus_bounds_GPa": [88.3, 88.3], "shear_modulus_bounds_GPa": [53.7, 58.4], "universal_anisotropy_index": 0.44, "bulk_over_shear_modulus": 1.58, "young_moduli_along_x_y_z_GPa": [103, 103, 103], "linear_compressibilities_along_x_y_z_per_TPa": [3.78, 3.78, 3.78], "longitudinal_sound_speed_km_per_s": 6.66, "transverse_sound_speed_km_per_s": 3.91, "mean_sound_speed_km_per_s": 4.33, "debye_temperature_K": 472, "minimum_lattice_thermal_conductivity_W_per_m_K": 1.1}, "ground_state": {"method": "r²SCAN", "program": "dft", "energy_above_hull_meV_per_atom": 3, "magnetic_order": "none"}, "run_times": {"this_property": ["r²SCAN relaxation in a fixed cell for the elastic constants, 2 runs (8 atoms, 108 k-points, 5 steps): 16 to 18 s each on 4 vCPUs (AMD EPYC)."]}}